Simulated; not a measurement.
{"formula": "MgZn7Se8", "space_group": "F-43m", "property": "a dopant's or impurity's charge states, levels and formation energy", "of": {"defect": "interstitial Au"}, "series": ["Guests between the atoms in MgZn7Se8 (F-43m)", "Au between the atoms in different crystals"], "results": {"r²SCAN": {"method": {"name": "r²SCAN supercell at one k-point, searched from several starting structures in PBEsol, corrected for its size, and set against HSE06's band edges, with the energies of the states that are stable or nearly so from a larger supercell of 128 atoms", "program": "VASP 6.6.1 for the supercells and the alignment of the band edges, and our DFT code for the host's permittivities, gap in HSE06 and competing phases, with our own scripts for the search, the relaxations and the size correction", "known_error": "As it's run here, against 10 measured levels of interstitials (all in Si or Ge), this method was 0.08 eV off on average, or 7% of the gap (18% at worst), where guessing mid-gap is 27% off. Any that it didn't find in the gap (2) count as at its edge. That passed our mark. As it's run here, against 33 measured levels of 4d and 5d metals on a site (21 in Si or Ge), this method was 0.18 eV off on average, or 14% of the gap (35% at worst), and mostly too high, where guessing mid-gap is 26% off. Any that it didn't find in the gap (5) count as at its edge. That passed our mark. The tests of the method as it's run here weren't blind: the calculation, and our rules for which values count, were refined after results on those cases had been seen, though nothing was fitted to them. Formation energies were checked only for 8 interstitial 3d metals in Si, and were 0.43 eV (16%) from measured ones on average, and mostly too low.", "formation_energies": "They are VASP's, all raised by 0.02 eV, which is our DFT code's difference from it on single points at a charge of +1, each with its own elements. That is because VASP's PAW files here are lighter."}, "values": {"host_band_gap_in_HSE06_eV": 2.5, "stable_charges": [1, 0, -1], "transition_levels": [{"charges": "+1/0", "above_valence_band_eV": 2.37, "below_conduction_band_eV": 0.12}, {"charges": "0/-1", "above_valence_band_eV": 2.41, "below_conduction_band_eV": 0.09}], "formation_energy_with_fermi_level_at_valence_band_top_eV": {"+1": 0.66, "0": 3.03, "-1": 5.43}, "formation_energy_with_fermi_level_in_mid_gap_eV": 1.9, "growth_for_these_energies": {"favours_the_defect": "most", "chemical_potentials_from_elements_at_0_K_eV": {"Au": 0.0}, "in_equilibrium_with": ["elemental Au"]}, "unpaired_electrons": {"+1": 0, "0": 1, "-1": 0}}, "bader_charges": {"method": "Bader's partition of r²SCAN's density in our DFT code, on VASP's structures and spins, in units of e. They are usually much smaller than formal charges.", "by_the_cell's_charge": {"+1": {"guest": -0.11, "nearest_neighbours": [{"element": "Zn", "count": 1, "mean_charge": 0.82, "in_the_perfect_crystal": 0.84}, {"element": "Se", "count": 2, "mean_charge": -0.64, "in_the_perfect_crystal": -0.84}]}, "0": {"guest": -0.4, "nearest_neighbours": [{"element": "Mg", "count": 1, "mean_charge": 1.65, "in_the_perfect_crystal": 1.64}, {"element": "Zn", "count": 3, "mean_charge": 0.84, "in_the_perfect_crystal": 0.84}, {"element": "Se", "count": 3, "mean_charge": -0.77, "in_the_perfect_crystal": -0.84}]}, "−1": {"guest": -0.7, "nearest_neighbours": [{"element": "Mg", "count": 1, "mean_charge": 1.65, "in_the_perfect_crystal": 1.64}, {"element": "Zn", "count": 3, "mean_charge": 0.84, "in_the_perfect_crystal": 0.84}, {"element": "Se", "count": 3, "mean_charge": -0.82, "in_the_perfect_crystal": -0.84}]}}}, "second_code": {"method": "Our DFT code repeated the stable states in r²SCAN as single points on VASP's structures and spins, with its own PAW files and its own energies of the elements. It then searched each for a lower electronic state, with the spin free and the atoms held. The structures, the band edges, any change in a larger supercell and any hydrogen-like estimate are taken from the first calculation, so those aren't checked.", "levels_above_valence_band": {"(+1/0)": {"VASP_eV": 2.37, "dft_eV": 2.38, "difference_as_percent_of_the_gap": 0.3}, "(0/−1)": {"VASP_eV": 2.41, "dft_eV": 2.41, "difference_as_percent_of_the_gap": 0.2}}, "formation_energy_from_the_elements_in_mid_gap": {"VASP_eV": 1.88, "dft_eV": 1.9, "difference_as_percent": 1.3}, "search_by_charge": {"+1": "It found no state more than 0.05 eV lower.", "0": "It found no state more than 0.05 eV lower.", "−1": "It found no state more than 0.05 eV lower."}}, "g0w0": {"method": "Our DFT code ran G₀W₀ from r²SCAN, without spin–orbit coupling, on the host's own cell, with a k-mesh of 2×2×2, and on the defect's closed shells, with the supercell's 64 sites and one k-point. A closed shell's quasiparticle gives the level with the atoms held, and our own code corrects that for the cell's size, taking its charge as a point. VASP's energy of the relaxation that follows is added where an electron leaves, and subtracted where one arrives. A level that takes several electrons at once is the mean of its steps. These levels weren't converged in the cell's size or checked against measurements, and a d or f level can depend strongly on the functional from which G₀W₀ starts.", "host's_gap_eV": 2.88, "levels": {"(0/−1)": {"r²SCAN's_level_as_percent_of_HSE06's_gap": 96, "G₀W₀'s_level_above_its_valence_band_eV": 2.69, "as_percent_of_its_gap": 93, "steps": [{"from_charge": -1, "to_charge": 0, "G₀W₀'s_level_with_the_atoms_held_eV": 2.24, "r²SCAN's_relaxation_energy_eV": 0.4, "change_in_a_larger_supercell_eV": 0.05}]}}}}, "HSE06": {"method": {"name": "HSE06 supercell at one k-point, with the atoms relaxed from where r²SCAN left them after a search in PBEsol, and corrected for its size, with r²SCAN's changes of energy in a larger supercell of 128 atoms", "program": "Our DFT code, after the semilocal runs in VASP 6.6.1, with our own scripts for the search, the relaxations and the size correction", "known_error": "As it's run here, against 9 measured levels of interstitials (all in Si or Ge), this method was 0.13 eV off on average, or 12% of the gap (28% at worst), where guessing mid-gap is 26% off. Any that it didn't find in the gap (2) count as at its edge. That missed our pass mark, since it lacked over a fifth of the levels. It gave no value for 1 more. As it's run here, against 33 measured levels of 4d and 5d metals on a site (21 in Si or Ge), this method was 0.12 eV off on average, or 10% of the gap (32% at worst), and mostly too high, where guessing mid-gap is 26% off. Any that it didn't find in the gap (6) count as at its edge. That passed our mark. The tests of the method as it's run here weren't blind: the calculation, and our rules for which values count, were refined after results on those cases had been seen, though nothing was fitted to them."}, "values": {"host_band_gap_eV": 2.5, "stable_charges": [1, 0], "transition_levels": [{"charges": "+1/0", "above_valence_band_eV": 2.47, "below_conduction_band_eV": 0.03}]}}, "DD-RSH-CAM": {"method": {"name": "DD-RSH-CAM supercell at one k-point, with the atoms relaxed from where r²SCAN left them after a search in PBEsol, and corrected for its size, with r²SCAN's changes of energy in a larger supercell of 128 atoms", "program": "Our DFT code, after the semilocal runs in VASP 6.6.1, with our own scripts for the search, the relaxations and the size correction", "known_error": "As it's run here, against 9 measured levels of interstitials (all in Si or Ge), this method was 0.23 eV off on average, or 20% of the gap (54% at worst), and mostly too high, where guessing mid-gap is 26% off. Any that it didn't find in the gap (2) count as at its edge. That missed our pass mark, since it lacked over a fifth of the levels. It gave no value for 1 more. As it's run here, against 31 measured levels of 4d and 5d metals on a site (21 in Si or Ge), this method was 0.17 eV off on average, or 13% of the gap (32% at worst), and mostly too high, where guessing mid-gap is 25% off. Any that it didn't find in the gap (6) count as at its edge. That passed our mark. It gave no value for 2 more. The tests of the method as it's run here weren't blind: the calculation, and our rules for which values count, were refined after results on those cases had been seen, though nothing was fitted to them."}, "values": {"host_band_gap_eV": 3.2, "stable_charges": [1, 0, -1], "transition_levels": [{"charges": "+1/0", "above_valence_band_eV": 2.82, "below_conduction_band_eV": 0.38}, {"charges": "0/-1", "above_valence_band_eV": 3.02, "below_conduction_band_eV": 0.18}], "capture_of_a_carrier": {"charge_before": 0, "captures": "hole", "zero_phonon_line_eV": 2.82, "relaxation_energy_eV": 0.54, "mean_phonon_energy_meV": null, "huang_rhys_factor": null, "classical_barrier_to_nonradiative_capture_eV": null, "emission_peak_if_radiative_eV": 2.29, "emission_width_at_300_K_eV": null}}}}, "agreement": "The functionals r²SCAN, HSE06 and DD-RSH-CAM agree that this defect can turn positive (a donor level), but not on whether it can also turn negative (an acceptor level): in r²SCAN and DD-RSH-CAM it is stable at a charge of +1, 0 and −1; in HSE06 at +1 and 0. A level counts here however deep it is, and needn't dope the crystal. Of the levels that can be compared, (+1/0) differs most: r²SCAN, HSE06 and DD-RSH-CAM put it 95%, 99% and 88% of the way up their gaps, and differ by 11% of the gap. These results aren't independent: the hybrids start from r²SCAN's structures and spins, or from each other's, and try no other charge, and r²SCAN takes HSE06's band edges.", "formation_energy_from_the_elements_in_mid_gap": {"about": "The guest comes from its element at 0 K, and any atom that it replaces returns to its own, so no compound limits their chemical potentials. The Fermi level is in the middle of HSE06's gap, and each method has its own lowest charge there. The elements have r²SCAN's structures and magnetic orders in each method, but for weak moments and moves worth under 0.05 eV, and any change that r²SCAN found in a larger supercell is added in each. Unless it's noted otherwise, the r²SCAN and rev-vdW-DF2 values are VASP's, shifted by our DFT code's difference from it on single points in r²SCAN. The HSE06 value comes from the same code and supercells as its levels, with no dispersion forces. The rev-vdW-DF2 value comes from single points in VASP on r²SCAN's structures and spins, at each charge within 0.5 eV of the lowest in r²SCAN. HSE06's and rev-vdW-DF2's formation energies haven't been checked against measurements.", "r²SCAN": {"program": "VASP, shifted towards our DFT code", "charge": 1, "energy_eV": 1.9}, "HSE06": {"program": "our DFT code", "charge": 1, "energy_eV": 1.99, "by_charge_with_fermi_level_at_valence_band_top_eV": {"+1": 0.74, "0": 3.21}}, "rev-vdW-DF2": {"program": "VASP, shifted towards our DFT code", "charge": 1, "energy_eV": 2.06}, "agreement": {"on_the_sign": "they agree", "spread_eV": 0.16, "spread_as_percent_of_the_mean_size": 8}}, "explaining_quantities": {"about": "These are for the first supercell, and the charges that came out stable, except those whose energy is only an estimate. Each functional relaxes from the last one's structure, and stops once it's predicted to gain under 8 meV more (16 in r²SCAN, after its first step), so distances may be a few hundredths of an Å off its own minimum, or still the last one's. One k-point can split bonds that should be equal, by as much as 6% for a soft centre in a narrow gap, and so a splitting of that size doesn't show a real distortion. A guest's move off its site may be false too. Orbitals are Kohn–Sham ones at the supercell's one k-point, which misses the band edges, and count from that functional's own valence-band top with no correction for the cell's charge, so they aren't transition levels. The nearest atoms needn't all be bonded.", "host_band_edges_on_r²SCAN's_structure_with_the_mean_potentials_aligned": {"r²SCAN": {"valence_band_top_eV": 0.0, "conduction_band_bottom_eV": 1.95}, "HSE06": {"valence_band_top_eV": -0.34, "conduction_band_bottom_eV": 2.16}}, "host_static_permittivity_in_r²SCAN_principal_values": [9.2, 9.2, 9.2], "r²SCAN": {"moments_and_shares": "within VASP's atomic spheres", "by_charge": {"+1": {"nearest_atoms_Å": {"Se": [2.41, 2.41], "Zn": [2.42, 3.18]}, "largest_move_of_a_host_atom_Å": 0.83, "the_cell's_moment_μB": 0, "highest_filled_orbital": {"eV": -0.14, "percent_on_the_guest": 2}, "lowest_empty_orbital": {"eV": 2.73, "percent_on_the_guest": 5}}, "0": {"nearest_atoms_Å": {"Zn": [2.51, 2.51, 2.51], "Se": [2.68, 2.74, 2.75], "Mg": [3.04]}, "largest_move_of_a_host_atom_Å": 0.25, "the_cell's_moment_μB": 1, "moment_on_the_guest_μB": 0.17, "highest_filled_orbital": {"eV": 1.67, "percent_on_the_guest": 28}, "lowest_empty_orbital": {"eV": 2.06, "percent_on_the_guest": 26}}, "-1": {"nearest_atoms_Å": {"Zn": [2.45, 2.47, 2.48], "Mg": [2.71], "Se": [2.73, 2.87, 2.89]}, "largest_move_of_a_host_atom_Å": 0.39, "the_cell's_moment_μB": 0, "highest_filled_orbital": {"eV": 1.65, "percent_on_the_guest": 28}, "lowest_empty_orbital": {"eV": 2.92, "percent_on_the_guest": 3}}}}, "HSE06": {"moments_and_shares": "Hirshfeld's and Voronoi's, in our DFT code", "by_charge": {"+1": {"nearest_atoms_Å": {"Se": [2.39, 2.39], "Zn": [2.45, 3.2]}, "largest_move_of_a_host_atom_Å": 0.85, "the_cell's_moment_μB": 0, "highest_filled_orbital": {"eV": -0.16, "percent_on_the_guest": 2}, "lowest_empty_orbital": {"eV": 3.29, "percent_on_the_guest": 4}}, "0": {"nearest_atoms_Å": {"Zn": [2.53, 2.53, 2.53], "Se": [2.65, 2.71, 2.71], "Mg": [3.03]}, "largest_move_of_a_host_atom_Å": 0.23, "the_cell's_moment_μB": 1, "moment_on_the_guest_μB": 0.25, "highest_filled_orbital": {"eV": 2.02, "percent_on_the_guest": 24}, "lowest_empty_orbital": {"eV": 2.73, "percent_on_the_guest": 20}}}}, "DD-RSH-CAM": {"moments_and_shares": "Hirshfeld's and Voronoi's, in our DFT code", "by_charge": {"+1": {"nearest_atoms_Å": {"Se": [2.41, 2.41], "Zn": [2.45, 3.19]}, "largest_move_of_a_host_atom_Å": 0.81, "the_cell's_moment_μB": 0, "highest_filled_orbital": {"eV": -0.16, "percent_on_the_guest": 2}, "lowest_empty_orbital": {"eV": 3.97, "percent_on_the_guest": 5}}, "0": {"nearest_atoms_Å": {"Zn": [2.53, 2.53, 2.53], "Se": [2.65, 2.7, 2.71], "Mg": [2.99]}, "largest_move_of_a_host_atom_Å": 0.23, "the_cell's_moment_μB": 1, "moment_on_the_guest_μB": 0.26, "highest_filled_orbital": {"eV": 2.29, "percent_on_the_guest": 25}, "lowest_empty_orbital": {"eV": 3.4, "percent_on_the_guest": 22}}, "-1": {"nearest_atoms_Å": {"Zn": [2.46, 2.49, 2.5], "Mg": [2.68], "Se": [2.69, 2.85, 2.87]}, "largest_move_of_a_host_atom_Å": 0.4, "the_cell's_moment_μB": 0, "highest_filled_orbital": {"eV": 2.25, "percent_on_the_guest": 24}, "lowest_empty_orbital": {"eV": 4.17, "percent_on_the_guest": 2}}}}}, "structure": {"host": {"relaxed_in": "r²SCAN", "relaxed_by": "our DFT code", "cell": {"a": 11.404}, "sites": [["Mg", "4a", 0, 0, 0], ["Zn", "4b", 0.5, 0.5, 0.5], ["Zn", "24g", 0.0001, 0.25, 0.25], ["Se", "16e", 0.128, 0.128, 0.128], ["Se", "16e", 0.6251, 0.6251, 0.6251]], "starting_structure": "an ordered model of a disordered alloy, made by putting other elements into a structure from the Materials Project or the Crystallography Open Database and relaxing it with the learned potential PET-OMat"}, "defect_in_r²SCAN": {"supercell_vectors_Å": [[0.0, 11.404, 0.0], [-11.404, 0.0, 0.0], [0.0, 0.0, 11.404]], "the_16_nearest_atoms_from_the_guest_by_charge_Å": {"+1": [["Se", -0.06, -1.78, 1.63], ["Se", -0.05, 1.63, -1.78], ["Zn", 2.42, -0.1, -0.1], ["Zn", -1.36, -0.06, 2.88], ["Zn", -1.37, 2.89, -0.08], ["Zn", -1.36, -3.03, -0.09], ["Se", -2.72, 1.37, 1.35], ["Zn", -1.36, -0.07, -3.04], ["Se", -2.69, -1.51, -1.53], ["Se", 3.25, 1.44, 1.41], ["Se", 3.25, -1.59, -1.62], ["Zn", -4.12, -0.08, -0.11], ["Mg", 1.55, 2.78, 2.75], ["Se", 0.12, 1.31, 4.21], ["Se", 0.12, 4.24, 1.29], ["Mg", 1.54, -2.93, -2.96]], "0": [["Zn", 2.06, 0.94, 1.07], ["Zn", -1.07, 0.96, -2.06], ["Zn", -1.0, -2.08, 0.99], ["Se", 0.48, 2.59, -0.49], ["Se", 0.51, -0.54, 2.64], ["Se", -2.64, -0.54, -0.52], ["Mg", 1.74, -1.78, -1.75], ["Se", 3.45, -0.45, -0.4], ["Se", 0.4, -0.45, -3.46], ["Se", 0.42, -3.51, -0.42], ["Zn", -1.0, 3.83, 0.99], ["Se", -2.39, 2.34, 2.38], ["Zn", -3.88, 0.95, 0.98], ["Zn", -0.99, 0.95, 3.87], ["Zn", 1.95, 3.84, -1.96], ["Se", 3.38, 2.39, 2.43]], "-1": [["Zn", -1.03, -2.0, 0.97], ["Zn", -1.19, 0.95, -1.95], ["Zn", 1.95, 0.95, 1.19], ["Mg", 1.52, -1.63, -1.53], ["Se", 0.35, 2.69, -0.36], ["Se", 0.43, -0.44, 2.8], ["Se", -2.82, -0.45, -0.44], ["Se", 3.41, -0.4, -0.28], ["Se", 0.27, -0.41, -3.42], ["Se", 0.34, -3.57, -0.35], ["Zn", -1.12, 3.9, 1.1], ["Zn", -1.08, 1.0, 3.99], ["Zn", -4.01, 1.0, 1.07], ["Se", -2.51, 2.4, 2.5], ["Zn", 1.8, 3.93, -1.8], ["Se", -2.47, -3.28, 2.45]]}}}, "notes": {"on all the methods": ["Charges from +3 to −1 were calculated, in a supercell of 64 atoms whose images lie 11.4 Å apart. There, at one mean-value k-point, away from Γ, VASP relaxed 119 defect structures with PBEsol, and then, with r²SCAN, the best at each charge that the defect held. A relaxation stops, often at its first step in the second functional, once it is predicted to gain under 4 meV more in the first or 8 meV in the second (16 after its first step), and that gain is counted. One that runs out of steps may have up to 50 meV left. The size correction (after Kumagai and Oba) uses a static permittivity of 9.2. Of the structures in PBEsol, 72 began from random places, at charges of +1, 0 and −1, and two of these came to no usable end. An earlier best structure at each such charge was also relaxed further in PBEsol, towards a tolerance of 0.2 meV. Where PBEsol left other forms near the best there, the lowest few were relaxed in r²SCAN too. Last, six in PBEsol began from the best structure of a nearby charge. That stage, with its finds carried to nearby charges, lowered the first supercell's own state by 0.21 eV at +1. Since the first supercell's size can decide between close structures, one more of them, at a charge of −1, was relaxed in r²SCAN in a larger one too. No clearly lower state came of that.", "Only its likeliest places and some random ones were calculated, so a lower one may have been missed.", "A guest that takes a host atom's site, and leaves that atom between the others, can count as this defect too, but the search often misses such forms. The values aren't compared with those of the two as separate defects, which may cost less.", "Only the nearest neighbours are listed, so longer bonds may be left out.", "Every value leaves out spin–orbit coupling, which in r²SCAN narrows the host's gap by 0.12 eV (6%). It is strong in the 5d shell of Au, so any level or spin that involves that shell is less sure.", "The host was relaxed with its symmetry kept. On a coarser k-mesh that both codes took, VASP's gap with the supercell's PAW files differs from our DFT code's in HSE06 by −0.019 eV (−0.7%), and in DD-RSH-CAM by −0.023 eV (−0.7%).", "DD-RSH-CAM's share of exact exchange comes from the electronic permittivity in r²SCAN, and wasn't made self-consistent. Fitted to the screening in the random-phase approximation on r²SCAN's bands, its inverse range is 1.22 Å⁻¹.", "The search can still miss a lower structure. In 91 settled defects of a random sample, twelve further random starting structures at each charge that they held lowered the least energy at some Fermi level by over 0.1 eV in 11, in r²SCAN's first supercell. The median of those falls was 0.4 eV (17% of the gap), and the largest 1.9 eV. Counting unstable charges too, 27 of 424 states fell by over 0.1 eV. This record's search had one more round than was tested there, and how often that still misses a structure wasn't measured.", "At a charge of +1, the search's last stage replaced its earlier state, for a gain of under 0.5 eV. That earlier state could still be the lower in a larger supercell or a hybrid.", "To scale any error here, 0.1 eV is 4% of this crystal's gap in HSE06. The tests and other runs of ours that the methods' notes cite mostly used earlier builds of the programs."], "on r²SCAN": ["Aligned by the mean electrostatic potential, HSE06's valence-band top lies 0.34 eV below r²SCAN's, and its conduction-band bottom 0.20 eV above r²SCAN's, whose gap is 1.95 eV with the supercell's settings. Unless it is said below, a deep level stays put while those edges move, so its depth changes by that edge's shift.", "With r²SCAN, VASP also relaxed the states that are stable or nearly so in a larger supercell, of 128 atoms whose images lie 16.1 Å apart, and corrected them likewise. That changed their energies by +0.03 eV at +1, +0.03 eV at 0, +0.06 eV at 0 with the electron trapped and +0.09 eV at −1. The results include those changes, while the structures are the first cell's. Any other charge takes the change of the nearest one that was repeated without a trapped carrier. Counting from the valence-band top, the first cell alone gave (+1/−1) at 2.36 eV.", "At a charge of +1, it has 2 Se at 2.41 Å and 1 Zn at 2.42 Å, and one Zn atom has moved 0.8 Å away from it. At a charge of 0, with one unpaired electron and 61% of the atoms' spin on one Au and three Se, it has 3 Zn at 2.51 Å, 3 Se at 2.68 to 2.75 Å and 1 Mg at 3.04 Å. At a charge of −1, it has 3 Zn at 2.45 to 2.48 Å, 1 Mg at 2.71 Å and 3 Se at 2.73 to 2.89 Å.", "Where Au has a partly filled d or f shell, its levels are less sure, since r²SCAN misplaces such a shell.", "The level (0/−1) lies inside r²SCAN's own conduction band, and would leave the gap if it moved with that edge to HSE06's. The level (0/−1) lies so near the conduction-band bottom that the charge −1 may not be stable. The charge 0 is stable by only 0.02 eV, which is within this method's error, so it may not be stable at all. HSE06 often makes so wide a gap too narrow, by a few tenths of an eV or, in the widest, by over 2 eV, so levels may lie further from one edge or both than is given, and one just inside the true gap may be missed. The edges' error also passes into the formation energies of charged states, and of those with a shallow or localised carrier.", "The chemical potentials rest on energies at 0 K in r²SCAN, by our DFT code, of the elements, the host and any competing phases, each relaxed within its symmetry and searched for lower magnetic states in small cells. Those phases were picked from lists of known and predicted crystals by earlier calculations and learned potentials' estimates, so one may have been missed. Unmeasured cells that seem to be only the host with a little of the guest weren't counted."], "on HSE06": ["Our DFT code then relaxed the perfect cell and four of the defect's structures in HSE06, on the same lattice. The perfect cell's atoms hardly moved. The valence-band top and the gap of 2.50 eV are HSE06's by our DFT code for the crystal's own cell, whose atoms were relaxed likewise, but on a k-mesh and with its symmetry kept. That hardly changed the gap.", "At each structure's end our DFT code searched for a lower electronic state, with the net spin free. The atoms were held in that search, so it can miss a state that is lower only once they have moved. For the states that count it found none more than 0.03 eV lower.", "With r²SCAN, VASP also relaxed the states that are stable or nearly so in a larger supercell, of 128 atoms whose images lie 16.1 Å apart, and corrected them likewise. That changed their energies by +0.03 eV at +1, +0.03 eV at 0 and +0.09 eV at −1. HSE06 wasn't run in that cell, and its energies at those charges are given the same changes. Any other charge takes the change of the nearest one that was repeated without a trapped carrier. Where its own electron is spread and not trapped, that state takes the change of the one without it.", "As the Fermi level rises through the gap, the defect's charge goes from +1 to 0. (+1/0) lies 2.47 eV above the valence-band top and 0.03 eV below the conduction-band bottom. No negative state was found to be stable in the gap (though the crossing (0/−1) lies only 0.05 eV inside the conduction band).", "Counting from the valence-band top, the study from r²SCAN's energies, in the same gap, has (+1/0) at 2.37 eV; (0/−1) at 2.41 eV.", "At a charge of +1, it has 2 Se at 2.39 Å and 1 Zn at 2.45 Å, and one Zn atom has moved 0.8 Å away from it. At a charge of 0, with one unpaired electron, it has 3 Zn at 2.53 Å, 3 Se at 2.65 to 2.71 Å and 1 Mg at 3.03 Å.", "The defect's own relaxation in HSE06 gained 0.02 eV at +1, 0.02 eV at 0 and 0.02 eV at −1.", "Where Au has a partly filled d or f shell, its levels are less sure, since its starting structures and spins come from semilocal functionals, and a hybrid too can misplace such a shell.", "HSE06 often makes so wide a gap too narrow, by a few tenths of an eV or, in the widest, by over 2 eV, so levels may lie further from one edge or both than is given, and one just inside the true gap may be missed."], "on DD-RSH-CAM": ["Our DFT code then relaxed the perfect cell and four of the defect's structures in DD-RSH-CAM, on the same lattice. The perfect cell's atoms moved by up to 0.01 Å, which gained 0.02 eV, and the defect's structures were given the same moves beforehand. The valence-band top and the gap of 3.20 eV are DD-RSH-CAM's by our DFT code for the crystal's own cell, whose atoms were relaxed likewise, but on a k-mesh and with its symmetry kept. That hardly changed the gap. DD-RSH-CAM's share of exact exchange falls from 100% at short range to 16% at long range, which is the inverse of the crystal's electronic permittivity, and is half way between at 0.4 Å.", "At each structure's end our DFT code searched for a lower electronic state, with the net spin free. The atoms were held in that search, so it can miss a state that is lower only once they have moved. For the states that count it found none more than 0.03 eV lower.", "With r²SCAN, VASP also relaxed the states that are stable or nearly so in a larger supercell, of 128 atoms whose images lie 16.1 Å apart, and corrected them likewise. That changed their energies by +0.03 eV at +1, +0.03 eV at 0 and +0.09 eV at −1. DD-RSH-CAM wasn't run in that cell, and its energies at those charges are given the same changes. Any other charge takes the change of the nearest one that was repeated without a trapped carrier. Where its own electron is spread and not trapped, that state takes the change of the one without it.", "As the Fermi level rises through the gap, the defect's charge goes from +1 to 0, then −1. (+1/0) lies 2.82 eV above the valence-band top and 0.38 eV below the conduction-band bottom. (0/−1) lies 3.02 eV above the valence-band top and 0.18 eV below the conduction-band bottom.", "Counting from the valence-band top, the study from r²SCAN's energies, in HSE06's gap of 2.5 eV, has (+1/0) at 2.37 eV; (0/−1) at 2.41 eV. That puts (+1/0) 0.12 eV and (0/−1) 0.09 eV below HSE06's conduction-band bottom.", "At a charge of +1, it has 2 Se at 2.41 Å and 1 Zn at 2.45 Å, and one Zn atom has moved 0.8 Å away from it. At a charge of 0, with one unpaired electron, it has 3 Zn at 2.53 Å, 3 Se at 2.65 to 2.71 Å and 1 Mg at 2.99 Å. At a charge of −1, it has 3 Zn at 2.46 to 2.50 Å, 1 Mg at 2.68 Å and 3 Se at 2.69 to 2.87 Å.", "The defect's own relaxation in DD-RSH-CAM gained 0.03 eV at +1, 0.04 eV at 0 and 0.03 eV at −1.", "At a charge of 0 the defect can capture a hole from the valence-band top, which frees 2.82 eV. The atoms then move, by 20.0 amu^½ Å in mass-weighted distance, and give 0.54 eV to phonons, so the emission peaks at 2.29 eV. Of that relaxation, 0.08 eV is the correction for the cell's size, mostly for the ions' polarisation beyond it. The motion and its forces are only those within the cell. Any error in DD-RSH-CAM's gap passes into these energies. So this capture's relaxation probably includes a step from one well to another, which one pair of parabolas doesn't describe, and no phonon energy, Huang–Rhys factor, barrier or width is given. This isn't the light of a transition within Au's own d or f shells, which wasn't calculated. This hybrid's light, as it's calculated here, wasn't checked against measurement.", "Where Au has a partly filled d or f shell, its levels are less sure, since its starting structures and spins come from semilocal functionals, and a hybrid too can misplace such a shell.", "The charge 0 is stable by only 0.10 eV, which is within this method's error, so it may not be stable at all."]}, "run_times": ["HSE06 single point, with a search for lower states, in our DFT code (64 atoms): 278 s on 8 vCPUs (AMD EPYC).", "HSE06 relaxation, with a search for lower states, in our DFT code, 5 runs (64 to 65 atoms): 144 to 1,086 s each on 8 vCPUs (AMD EPYC, Intel Xeon).", "HSE06 band edges of the host in our DFT code, 2 runs (16 atoms): 53 to 92 s each on 16 vCPUs (Intel Xeon).", "HSE06 relaxation of the host's own cell in our DFT code (16 atoms): 105 s on 8 vCPUs (Intel Xeon).", "DD-RSH-CAM single point, with a search for lower states, in our DFT code, 2 runs (64 to 65 atoms): 212 to 599 s each on 8 vCPUs (Intel Xeon).", "DD-RSH-CAM relaxation, with a search for lower states, in our DFT code, 6 runs (64 to 65 atoms): 539 to 1,466 s each on 8 vCPUs (AMD EPYC, Intel Xeon).", "DD-RSH-CAM band edges of the host in our DFT code, 2 runs (16 atoms): 64 to 142 s each on 16 vCPUs (AMD EPYC, Intel Xeon).", "DD-RSH-CAM relaxation of the host's own cell in our DFT code (16 atoms): 224 s on 8 vCPUs (Intel Xeon).", "HSE06 single point of a reference in our DFT code (1 atoms): 9 s on 8 vCPUs (AMD EPYC).", "r²SCAN single point, with a search for lower states, in our DFT code, 4 runs (64 to 65 atoms): 57 to 265 s each on 8 vCPUs (AMD EPYC, Intel Xeon).", "r²SCAN single point of a reference in our DFT code (1 atoms): 4 s on 8 vCPUs (AMD EPYC).", "G₀W₀ of the host in our DFT code (16 atoms): 23 s on 16 vCPUs (AMD EPYC).", "G₀W₀ of a doped supercell in our DFT code (65 atoms): 473 s on 16 vCPUs (Intel Xeon)."]}